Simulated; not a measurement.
{"formula": "Sr3Ir2Ge3", "space_group": "Cmcm", "property": "Mössbauer parameters", "of": {"nucleus": "193Ir"}, "method": {"name": "r²SCAN", "program": "dft", "known_error": "These runs use's own PAW data, which differ from the ground state's."}, "notes": ["Spin–orbit coupling is left out, which can move the gradients at and beside Ir. In our tests it moved some heavy elements' by next to nothing, and Bi's in Bi₂Se₃ by over half."], "values": {"sites": {"Ir": {"isomer_shift_mm_per_s": 0.67, "quadrupole_splitting_mm_per_s": 2.34, "Vzz_1e21_V_per_m2": 15.1, "asymmetry": 0.06, "Vzz_axis": "at 88° to its shortest bond (to Ge)"}}}, "structure": {"cell": {"a": 4.402, "b": 11.515, "c": 15.083}, "sites": [["Sr", "4c", 0, 0.1362, 0.25], ["Sr", "8f", 0, 0.4317, 0.1074], ["Ir", "8f", 0, 0.2807, 0.6038], ["Ge", "4c", 0, 0.8307, 0.25], ["Ge", "8f", 0, 0.1627, 0.0408]], "relaxed_in": "r²SCAN", "starting_structure": "a calculated one from the Alexandria database"}, "ground_state": {"method": "r²SCAN", "program": "dft", "energy_above_hull_meV_per_atom": 67, "magnetic_order": "none"}, "notes_on_the_results": {"notes": ["The parameters are for atoms at rest. Velocities are for the γ ray of 73 keV. The splitting has the sign of eQVzz, for the ground level's tabulated quadrupole moment Q of +751 mb (Stone, IAEA, INDC(NDS)-0833, 2021).", "By Löwdin's projections in the DFT code, Ir's d orbitals hold 8.12 electrons, and dxy + dx²−y² − (dxz + dyz)/2 − dz² is −0.11, with z along the axis of Vzz. These counts move charge from anions to cations, so they compare only between sites with like neighbours, and to about 0.03 electron. A positive imbalance makes Vzz more positive, but uneven p orbitals, which aren't counted, often outweigh it.", "The isomer shift is against Ir metal, from the density at the nucleus by a straight line that is fitted to the measured shifts of 7 sites. So few sites make the known error itself unsure, and five of them are complex ions, which we calculated in salts of our own choice."]}, "run_times": {"this_property": ["r²SCAN single point with electric field gradients (16 atoms, 480 k-points): 1.9 min on 4 vCPUs (Intel Xeon).", "r²SCAN single point with electric field gradients on a coarser k-mesh as a check (16 atoms, 288 k-points): 95 s on 4 vCPUs (Intel Xeon).", "r²SCAN single point (16 atoms, 288 k-points): 20 s on 16 vCPUs (AMD EPYC).", "Together these used 19 vCPU-minutes."]}}